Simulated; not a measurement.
{"formula": "CsNaAgI3", "space_group": "P2_1/m", "property": "electric field gradients and quadrupole couplings", "method": {"name": "r²SCAN+rVV10", "program": "dft", "known_error": "In our tests on 74 crystals, 83 quadrupole couplings of various elements lay typically 10% from the measured ones, and within 25% four times in five, though small ones can be far off."}, "notes": ["The gradients are for atoms at rest. Vzz is the tensor's principal value of largest size. A coupling is the size of eQVzz/h, for the isotope's tabulated quadrupole moment Q (Stone, IAEA, INDC(NDS)-0833, 2021). A site's number counts its element's sites in the structure's order.", "Spin–orbit coupling is left out, which can move the gradients at and beside I. In our tests it moved some heavy elements' by next to nothing, and Bi's in Bi₂Se₃ by over half.", "The remaining notes are on the crystal's structure and ground state.", "r²SCAN+rVV10 puts Cu's and Ag's filled d levels too high, so such a compound's gap is typically 1 to 2 eV too narrow, and can close.", "With spin–orbit coupling a gap in r²SCAN+rVV10 is usually too narrow, so it needn't be nearer the real one than the gap without."], "values": {"sites": {"Cs": {"Vzz_1e21_V_per_m2": -3.42, "asymmetry": 0.17, "isotope": "133Cs", "quadrupole_coupling_size_MHz": 0.284, "highest_NQR_line_MHz": 0.061}, "Na": {"Vzz_1e21_V_per_m2": 0.14, "asymmetry": 0.65, "isotope": "23Na", "quadrupole_coupling_size_MHz": 0.353, "highest_NQR_line_MHz": 0.188}, "Ag": {"Vzz_1e21_V_per_m2": -1.9, "asymmetry": 0.77}, "I1": {"Vzz_1e21_V_per_m2": 19.4, "asymmetry": 0.04, "Vzz_axis": "towards a neighbouring Ag", "isotope": "127I", "quadrupole_coupling_size_MHz": 323, "highest_NQR_line_MHz": 96.9}, "I2": {"Vzz_1e21_V_per_m2": 1.77, "asymmetry": 0.34, "Vzz_axis": "at 62° to its shortest bond (to Na)", "isotope": "127I", "quadrupole_coupling_size_MHz": 29.5, "highest_NQR_line_MHz": 8.66}, "I3": {"Vzz_1e21_V_per_m2": -23.4, "asymmetry": 0.66, "Vzz_axis": "at 74° to its shortest bond (to Ag)", "isotope": "127I", "quadrupole_coupling_size_MHz": 390, "highest_NQR_line_MHz": 109}}}, "structure": {"cell": {"a": 10.084, "b": 4.647, "c": 10.644, "beta": 107.17}, "sites": [["Cs", "2e", 0.2033, 0.25, 0.2393], ["Na", "2e", 0.6579, 0.25, 0.1303], ["Ag", "2e", 0.0692, 0.25, 0.5852], ["I", "2e", 0.1127, 0.25, 0.8611], ["I", "2e", 0.5342, 0.25, 0.8249], ["I", "2e", 0.776, 0.25, 0.46]], "relaxed_in": "r²SCAN+rVV10", "starting_structure": "a calculated one from the Alexandria database"}, "ground_state": {"method": "r²SCAN+rVV10", "program": "dft", "energy_above_hull_meV_per_atom": 19, "magnetic_order": "none"}, "notes_on_the_results": {"notes": ["By Löwdin's projections, I1's p orbital along the axis of Vzz holds 1.76 electrons, and the two across it 1.86 each on average; I2's p orbital along the axis of Vzz holds 1.84 electrons, and the two across it 1.88 each on average; I3's p orbital along the axis of Vzz holds 1.86 electrons, and the two across it 1.77 each on average. These counts move charge from anions to cations, so they compare only between sites with like neighbours, and to about 0.03 electron. In our tests an imbalance of under 0.2 electron followed the gradient poorly."]}, "run_times": {"this_property": ["r²SCAN+rVV10 single point with electric field gradients (12 atoms, 80 k-points): 15 s on 16 vCPUs (Intel Xeon).", "r²SCAN+rVV10 single point (12 atoms, 80 k-points): 28 s on 16 vCPUs (Intel Xeon).", "Together these used 11 vCPU-minutes."]}}